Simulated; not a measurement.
{"formula": "AgIn6Sn2", "space_group": "C2/m", "property": "electric field gradients and quadrupole couplings", "method": {"name": "r²SCAN", "program": "dft", "known_error": "In our tests on 74 crystals, 83 quadrupole couplings of various elements lay typically 10% from the measured ones, and within 25% four times in five, though small ones can be far off."}, "notes": ["The gradients are for atoms at rest. Vzz is the tensor's principal value of largest size. A coupling is the size of eQVzz/h, for the isotope's tabulated quadrupole moment Q (Stone, IAEA, INDC(NDS)-0833, 2021). A site's number counts its element's sites in the structure's order.", "Spin–orbit coupling is left out, which can move the gradients at and beside In and Sn. In our tests it moved some heavy elements' by next to nothing, and Bi's in Bi₂Se₃ by over half.", "The remaining notes are on the crystal's structure and ground state.", "r²SCAN puts grey tin, the reference for Sn, about 0.1 eV per atom too far below white tin, the metal (against the real difference in Mehl et al., arXiv:2010.07168). So a metal's formation energy can be about 0.1 eV too high for each Sn atom, as our fit to measured intermetallics also finds, with a wide scatter. That changes its energy above the hull only where elemental Sn is a competing phase."], "caution": "Some of these results are doubtful; see the notes after them.", "structure": {"cell": {"a": 11.099, "b": 6.741, "c": 6.582, "beta": 102.67}, "sites": [["Ag", "2a", 0, 0, 0], ["In", "4i", 0.2953, 0, 0.1911], ["In", "8j", 0.0758, 0.2748, 0.3231], ["Sn", "4i", 0.1772, 0, 0.7169]], "relaxed_in": "r²SCAN", "starting_structure": "a calculated one from the Alexandria database"}, "values": {"sites": {"Ag": {"Vzz_1e21_V_per_m2": -4.4, "asymmetry": 0.77}, "In1": {"Vzz_1e21_V_per_m2": -3.91, "asymmetry": 0.22, "Vzz_axis": "at 34° to its shortest bond (to Sn)", "isotope": "115In", "quadrupole_coupling_size_MHz": 73.0, "highest_NQR_line_MHz": 12.1}, "In2": {"Vzz_1e21_V_per_m2": -5.35, "asymmetry": 0.59, "Vzz_axis": "at 15° to its shortest bond (to Ag)", "isotope": "115In", "quadrupole_coupling_size_MHz": 99.8, "highest_NQR_line_MHz": 16.1}, "Sn": {"Vzz_1e21_V_per_m2": -6.74, "asymmetry": 0.05}}}, "ground_state": {"method": "r²SCAN", "program": "dft", "energy_above_hull_meV_per_atom": 94, "magnetic_order": "none"}, "notes_on_the_results": {"notes": ["By Löwdin's projections, In1's p orbital along the axis of Vzz holds 0.57 electrons, and the two across it 0.50 each on average; In2's p orbital along the axis of Vzz holds 0.67 electrons, and the two across it 0.58 each on average. These counts move charge from anions to cations, so they compare only between sites with like neighbours, and to about 0.03 electron. In our tests an imbalance of under 0.2 electron followed the gradient poorly.", "At Ag and Sn, a coarser mesh of k-points may change the gradient by up to a quarter, or by 0.04 × 10²¹ V/m² where it is small."]}, "run_times": {"this_property": ["r²SCAN single point with electric field gradients, 2 runs (9 atoms): 20 s (800 k-points) and 39 s (1,690 k-points) on 16 vCPUs (AMD EPYC).", "r²SCAN single point (9 atoms, 384 k-points): 14 s on 16 vCPUs (AMD EPYC).", "Together these used 19 vCPU-minutes."]}}